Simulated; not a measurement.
{"film": "amorphous InGaZnO₄ of low density (5.53 g/cm³)", "defect": "none", "method": "Plane-wave PAW DFT in VASP 6.6.1, with the potentials In_d, Ga_d_GW, Zn, O and H, at 450 eV, in a periodic amorphous cell of about 72 metal atoms, made self-consistent at the one k-point (¼, ¼, ¼). Each run begins with a rough one in PBEsol, which in a charged cell gives a BRMIX warning, as it starts from neutral atoms. Every run is a single point at a structure that r²SCAN relaxed in our DFT code, in a cell that a learned potential had quenched. r²SCAN and LAK are meta-GGAs, and HSE06 is a screened hybrid. A shift is a core electron's binding energy, as XPS sees it, less its element's mean in the perfect cell. An initial-state shift has no hole, and is that of the depth of r²SCAN's 1s level, for the metals too. A shift with the hole comes from the cost in total energy of taking an electron from one atom's O 1s, In 3d, Ga 2p or Zn 2p shell and out of the cell, while the valence electrons relax, without spin, and the atoms and the other core electrons are held. That cost less the 1s level's depth is set against its mean over eight O, or two atoms of that metal, drawn at random from the perfect cell, and the difference is added to the initial-state shift. So a cell's drawn atoms of one element have the same mean shift in every method, and the methods' agreement on the metals is partly by construction. The crystals were relaxed in r²SCAN in VASP, and then run likewise. In, Ga and Zn count as bonded to O within 2.65, 2.35 and 2.5 Å, and to H within 2.45, 2.2 and 2.25, and H to O within 1.3.", "film's_making": "The film is modelled by 8 cubic, periodic and stoichiometric cells of 168 atoms, with no surface and no hydrogen of their own. A learned potential cooled each from a melt, at 10 K/ps from 1,900 to 700 K, in a swollen box that it then released, which left it less dense, with wider voids. r²SCAN relaxed the cells to zero pressure, though a cube keeps a shear stress of about 1 GPa, and aged them: it put a vacancy (neutral, and +2) or a proton at each O, or a hydride beside each metal atom, relaxed, undid that and relaxed again, and kept any form that was over 0.04 eV lower with no O–O or metal–metal bond. A wider search can still find lower ones. A sputtered or ALD film isn't made so, and its structure may differ.", "known_errors": "An initial-state shift can have the wrong sign beside a defect: in our first 450 or so defects, r²SCAN's hole added 0.4 to 1.0 eV at a hydroxyl, and took 0.3 to 1.0 eV from a metal with trapped electrons, 0.2 ± 0.1 from a hydride's metal and 0.1 ± 0.2 from an O beside a vacancy. Beside a charged defect that was alone, with no free carriers, the shifts would be roughly 0.2 eV higher for each positive charge and lower for each negative one, which can be 100% of them, and that isn't added. The few drawn atoms leave the zero of the shifts with a hole unsure by about 0.04 eV, or 8% of a shift of 0.5 eV. In five defects' cells, a cutoff of 600 eV or four k-points moved r²SCAN's shifts by at most 0.01 eV, or 2% of their mean size. Between gases, such shifts were within about 5% of those of PySCF with all electrons, though each metal had only two or three gases. No larger cell was tried, and no second code has repeated a film.", "lab_check": "Against hydroxyls' measured O 1s shifts in eight crystalline hydroxides and oxyhydroxides, r²SCAN's were 14% (0.16 eV) off on average, mostly too small, which passes our bar of 25%. LAK's and HSE06's were 12% off. In amorphous InGaZnO₄, ZnGa₂O₄ and ZnAl₂O₄, seven separations of O 1s from a metal's line, less the same in that metal's own oxide, were 92% (0.23 eV) off in r²SCAN, which misses that bar, though the sources themselves scatter by 0.1 to 0.3 eV. The shifts of metal–metal bonds in GaSe and InSe had the right sign and were 33% too small, but are too few for a test. No shift at a vacancy or a hydride was checked.", "series": "XPS shifts: perfect cells of amorphous InGaZnO₄ of low density (5.53 g/cm³)", "cell": {"name": "cell 3", "atoms": "In24 Ga24 Zn24 O96", "side_Å": 13.13, "film's_density_g/cm³": 5.53}, "atoms": [{"line": "In 3d of atom 4", "neighbours": "O at 2.08, 2.12, 2.12, 2.19, 2.24 and 2.60 Å; nearest metal Ga at 3.12 Å", "initial-state_shift_in_r²SCAN_eV": 0.24, "shift_with_the_hole_eV": {"r²SCAN": 0.23, "LAK": 0.23, "HSE06": 0.24}}, {"line": "In 3d of atom 15", "neighbours": "O at 2.11, 2.16, 2.18, 2.20, 2.26 and 2.31 Å; nearest metal Ga at 3.18 Å", "initial-state_shift_in_r²SCAN_eV": 0.03, "shift_with_the_hole_eV": {"r²SCAN": 0.05, "LAK": 0.04, "HSE06": 0.03}}, {"line": "Ga 2p of atom 24", "neighbours": "O at 1.88, 1.89, 1.92, 1.95 and 2.00 Å; nearest metal In at 2.90 Å", "initial-state_shift_in_r²SCAN_eV": 0.2, "shift_with_the_hole_eV": {"r²SCAN": 0.14, "LAK": 0.18, "HSE06": 0.14}}, {"line": "Ga 2p of atom 41", "neighbours": "O at 1.82, 1.83, 1.83 and 1.86 Å; nearest metal Zn at 3.08 Å", "initial-state_shift_in_r²SCAN_eV": -0.36, "shift_with_the_hole_eV": {"r²SCAN": -0.29, "LAK": -0.34, "HSE06": -0.29}}, {"line": "Zn 2p of atom 67", "neighbours": "O at 1.84, 1.95, 2.06 and 2.15 Å; nearest metal Zn at 2.70 Å", "initial-state_shift_in_r²SCAN_eV": 0.26, "shift_with_the_hole_eV": {"r²SCAN": 0.17, "LAK": 0.15, "HSE06": 0.18}}, {"line": "Zn 2p of atom 69", "neighbours": "O at 1.92, 1.99, 2.02 and 2.09 Å; nearest metal Ga at 2.84 Å", "initial-state_shift_in_r²SCAN_eV": -0.04, "shift_with_the_hole_eV": {"r²SCAN": 0.04, "LAK": 0.07, "HSE06": 0.04}}, {"line": "O 1s of atom 102", "neighbours_(and_how_many_O_each_metal_has)": "Ga at 1.85 Å (4 O), Zn at 2.04 Å (3 O), Zn at 2.05 Å (5 O), In at 2.14 Å (5 O)", "initial-state_shift_in_r²SCAN_eV": 0.62, "shift_with_the_hole_eV": {"r²SCAN": 0.61, "LAK": 0.6, "HSE06": 0.63}}, {"line": "O 1s of atom 110", "neighbours_(and_how_many_O_each_metal_has)": "Ga at 1.88 Å (4 O), Zn at 1.96 Å (4 O), In at 2.40 Å (6 O), In at 2.41 Å (6 O)", "initial-state_shift_in_r²SCAN_eV": -0.09, "shift_with_the_hole_eV": {"r²SCAN": -0.22, "LAK": -0.22, "HSE06": -0.25}}, {"line": "O 1s of atom 124", "neighbours_(and_how_many_O_each_metal_has)": "Ga at 1.85 Å (4 O), In at 2.08 Å (5 O), In at 2.09 Å (5 O)", "initial-state_shift_in_r²SCAN_eV": 0.02, "shift_with_the_hole_eV": {"r²SCAN": 0.02, "LAK": 0.04, "HSE06": 0.05}}, {"line": "O 1s of atom 145", "neighbours_(and_how_many_O_each_metal_has)": "Ga at 1.86 Å (4 O), Zn at 1.93 Å (4 O), In at 2.05 Å (5 O)", "initial-state_shift_in_r²SCAN_eV": -0.26, "shift_with_the_hole_eV": {"r²SCAN": -0.13, "LAK": -0.14, "HSE06": -0.14}}, {"line": "O 1s of atom 149", "neighbours_(and_how_many_O_each_metal_has)": "Ga at 1.84 Å (4 O), In at 2.09 Å (5 O), In at 2.10 Å (4 O)", "initial-state_shift_in_r²SCAN_eV": 0.42, "shift_with_the_hole_eV": {"r²SCAN": 0.49, "LAK": 0.52, "HSE06": 0.52}}, {"line": "O 1s of atom 153", "neighbours_(and_how_many_O_each_metal_has)": "In at 2.09 Å (6 O), In at 2.09 Å (6 O), In at 2.16 Å (6 O)", "initial-state_shift_in_r²SCAN_eV": -0.41, "shift_with_the_hole_eV": {"r²SCAN": -0.68, "LAK": -0.68, "HSE06": -0.67}}, {"line": "O 1s of atom 159", "neighbours_(and_how_many_O_each_metal_has)": "Ga at 1.85 Å (4 O), Zn at 1.89 Å (4 O), In at 2.10 Å (5 O)", "initial-state_shift_in_r²SCAN_eV": -0.26, "shift_with_the_hole_eV": {"r²SCAN": -0.17, "LAK": -0.18, "HSE06": -0.2}}, {"line": "O 1s of atom 166", "neighbours_(and_how_many_O_each_metal_has)": "Ga at 1.85 Å (4 O), Zn at 1.87 Å (3 O), Ga at 2.13 Å (5 O), In at 2.28 Å (6 O)", "initial-state_shift_in_r²SCAN_eV": 0.17, "shift_with_the_hole_eV": {"r²SCAN": 0.28, "LAK": 0.25, "HSE06": 0.27}}], "initial-state_shifts_of_all_its_atoms_in_r²SCAN_eV": {"In": {"atoms": 24, "standard_deviation": 0.22, "least": -0.26, "most": 0.52, "mean_by_neighbours,_where_three_or_more_have_them": {"the 9 with 5 O": 0.02, "the 13 with 6 O": -0.07}}, "Ga": {"atoms": 24, "standard_deviation": 0.26, "least": -0.68, "most": 0.46, "mean_by_neighbours,_where_three_or_more_have_them": {"the 19 with 4 O": -0.04, "the 5 with 5 O": 0.14}}, "Zn": {"atoms": 24, "standard_deviation": 0.32, "least": -0.46, "most": 0.92, "mean_by_neighbours,_where_three_or_more_have_them": {"the 3 with 3 O": 0.45, "the 17 with 4 O": -0.09, "the 4 with 5 O": 0.04}}, "O": {"atoms": 96, "standard_deviation": 0.31, "least": -0.85, "most": 0.8, "mean_by_neighbours,_where_three_or_more_have_them": {"the 7 with Ga2Zn": -0.05, "the 3 with Ga2Zn2": 0.24, "the 8 with GaZn2": -0.28, "the 3 with GaZn3": 0.49, "the 6 with In2Ga": 0.0, "the 3 with In2GaZn": 0.06, "the 4 with In2Zn": -0.39, "the 4 with In2Zn2": 0.04, "the 6 with In3": -0.31, "the 7 with In3Ga": 0.13, "the 5 with In3Zn": 0.1, "the 11 with InGa2": 0.14, "the 3 with InGa2Zn": 0.19, "the 8 with InGaZn": -0.14, "the 6 with InGaZn2": 0.35, "the 3 with InZn3": 0.0}}}, "mean_binding_energy_of_O_1s_less_a_metal_line's,_less_the_same_in_its_crystalline_oxide_eV": {"In 3d, against In₂O₃": {"r²SCAN": 0.2, "LAK": 0.19, "HSE06": 0.17}, "Ga 2p, against β-Ga₂O₃": {"r²SCAN": -0.21, "LAK": -0.19, "HSE06": -0.19}, "Zn 2p, against ZnO": {"r²SCAN": -0.38, "LAK": -0.36, "HSE06": -0.34}}, "mean_seconds_for_one_hole_on_16_vCPUs,_with_the_last_two_starting_from_r²SCAN's_orbitals": {"the start in PBEsol": 260, "r²SCAN": 464, "LAK": 463, "HSE06": 2474}, "run_times": ["r²SCAN ground state, with core levels and field gradients, in VASP (168 atoms): 896 s on 16 vCPUs (AMD EPYC).", "single points with a core hole in r²SCAN, then LAK, then HSE06, in VASP, 14 runs (168 atoms): 2,361 to 4,695 s each on 16 vCPUs (AMD EPYC, Intel Xeon).", "LAK ground state, with core levels and field gradients, in VASP (168 atoms): 662 s on 16 vCPUs (AMD EPYC).", "HSE06 ground state, with core levels and field gradients, in VASP (168 atoms): 2,211 s on 16 vCPUs (Intel Xeon)."]}